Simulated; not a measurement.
{"formula": "GdBiCuO4", "space_group": "I4mm", "property": "Mössbauer parameters", "of": {"nucleus": "155Gd"}, "method": {"name": "r²SCAN+rVV10", "program": "dft", "known_error": "In our tests its isomer shifts missed 17 measured ones by 0.02 mm/s on average, of a range of 0.7."}, "notes": ["The parameters are for atoms at rest. Velocities are for the γ ray of 86.5 keV. They are calculated without the U, on the structure and in the magnetic order that r²SCAN+U+rVV10 gave. The coupling is eQVzz, for the ground level's tabulated quadrupole moment Q of +1270 mb (Stone, IAEA, INDC(NDS)-0833, 2021).", "The isomer shift is against a source in SmPd₃, from the density at the nucleus by a straight line that is fitted to the measured shifts of 17 sites. Thirteen of those sites are in closely related silicides, and none is in an oxide. In our tests on three metals, Vzz was 0.4 to 1.6 times the measured one.", "Spin–orbit coupling is left out, which can move the gradients at and beside Gd and Bi. In our tests it moved some heavy elements' by next to nothing, and Bi's in Bi₂Se₃ by over half.", "The gradients are those of the magnetic state, whose order, uneven filling of the orbitals or slight distortion can give a site a gradient or an asymmetry that the structure's symmetry forbids.", "The remaining notes are on the crystal's structure and ground state.", "In our tests on ten oxides and oxychlorides of divalent Cu, the gap in r²SCAN with a U missed measured ones by 0.4 eV on average, and was from 1.0 too narrow to 0.4 too wide.", "r²SCAN+U+rVV10 can choose the wrong magnetic order, or give one to a crystal that really has none.", "Where Cu is beyond divalent, the gap and the moments can be false: r²SCAN with a U gave both to LaCuO₃, whose films are paramagnetic metals (Wang et al., arXiv:2504.07369, 2025)."], "caution": "The crystal's structure or ground state is in some doubt; see the notes after the results.", "values": {"sites": {"Gd": {"isomer_shift_mm_per_s": 0.53, "quadrupole_coupling_mm_per_s": -2.25, "Vzz_1e21_V_per_m2": -5.12, "asymmetry": 0.02, "Vzz_axis": "along c"}}}, "structure": {"cell": {"a": 3.885, "c": 12.371}, "sites": [["Gd", "2a", 0, 0, 0], ["Bi", "2a", 0, 0, 0.299], ["Cu", "2a", 0, 0, 0.6321], ["O", "4b", 0, 0.5, 0.1206], ["O", "4b", 0, 0.5, 0.3903]], "relaxed_in": "r²SCAN+U+rVV10 (U = 3 eV on Cu)", "starting_structure": "a calculated one, made by putting other elements into a structure from the Materials Project or the Crystallography Open Database and relaxing it with the learned potential PET-OMat"}, "ground_state": {"method": "r²SCAN+U+rVV10", "program": "dft", "energy_above_hull_meV_per_atom": 31, "magnetic_order": "antiferromagnetic"}, "notes_on_the_results": {"notes": ["No hyperfine field is given, since in our tests at Eu and Gd its contact part was 3 to 8 times the whole measured field.", "The remaining notes are on the crystal's structure and ground state.", "The electrons with a U may settle in several states, and this is the lowest that a search found in this cell."]}, "run_times": {"this_property": ["r²SCAN+rVV10 single point (14 atoms, 75 k-points, spin-polarised): 2.7 min on 4 vCPUs (Intel Xeon).", "r²SCAN+rVV10 single point (14 atoms, 200 k-points, spin-polarised): 58 s on 16 vCPUs (Intel Xeon).", "r²SCAN+rVV10 single point with electric field gradients (14 atoms, 200 k-points, spin-polarised): 51 s on 16 vCPUs (Intel Xeon).", "Together these used 40 vCPU-minutes."]}}